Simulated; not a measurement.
{"formula": "K3SmAc2S6", "space_group": "C2/m", "property": "Bader charges", "method": {"name": "r²SCAN+rVV10, with Bader's analysis of the density", "program": "our DFT code", "known_error": "In our tests on ten compounds of lanthanides with 4f in the core, our DFT code's charge on the lanthanide was 0.03 to 0.08 e higher than VASP's, and no other element's differed by more."}, "notes": ["A Bader charge is not an oxidation state: in a salt it's usually smaller, and in an alloy it also counts how the atoms share the space.", "Our own script averages the atoms' charges, and gives any maximum of the density on a bond between two like atoms of a non-metal or metalloid to those atoms.", "The values leave out spin–orbit coupling.", "The remaining notes are on the crystal's structure and ground state.", "Sm is calculated as trivalent, with its 4f electrons held in the core, so their moment and levels are left out. Its PAW file is pslibrary's, regenerated with an added f projector that was set by agreement with VASP.", "Sm's empty 4f level may really lie below the conduction band, and narrow the gap.", "The gap in r²SCAN+rVV10 is usually too narrow, unless a real 4f level lies inside it.", "The ground state's values with spin–orbit coupling are our DFT code's without it, plus the changes that VASP finds in r²SCAN, since our DFT code can't add it with our PAW files that hold 4f electrons in the core."], "structure": {"cell": {"a": 19.17, "b": 4.307, "c": 8.841, "beta": 105.15}, "sites": [["K", "2a", 0, 0, 0], ["K", "4i", 0.3336, 0, 0.6667], ["Sm", "2c", 0, 0, 0.5], ["Ac", "4i", 0.3358, 0, 0.1718], ["S", "4i", 0.1531, 0, 0.5912], ["S", "4i", 0.1732, 0, 0.067], ["S", "4i", 0.4958, 0, 0.2833]], "relaxed_in": "r²SCAN+rVV10", "starting_structure": "a calculated one from the Alexandria database"}, "values": {"mean_charges_e": {"K": 0.81, "Sm": 1.97, "Ac": 2.05, "S": -1.42}, "mean_basin_volumes_Å3": {"K": 21.6, "Sm": 18.5, "Ac": 24.8, "S": 36.6}}, "ground_state": {"method": "r²SCAN+rVV10", "program": "our DFT code", "energy_above_hull_meV_per_atom": 12, "magnetic_order_without_4f_moments": "none"}, "run_times": {"this_property": ["Our DFT code, r²SCAN+rVV10 single point with Bader charges (12 atoms, 135 k-points): 10 s on 16 vCPUs (Intel Xeon)."]}}